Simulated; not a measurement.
{"formula": "RbHgSb", "space_group": "P6_3/mmc", "property": "orbital make-up of the electronic states", "method": {"name": "r²SCAN+rVV10, with Löwdin's projections of the states", "program": "our DFT code", "known_error": "In our tests on 61 crystals, our DFT code and VASP agreed within 0.05 eV on a centre and 1 point on a share nine times in ten, but another choice of orbitals often changes a share by 10 to 60% of itself, and typically moves a centre by 0.1 eV, or by 0.3 for an early metal's d and 0.7 for a metal's p."}, "notes": ["Our DFT code projects the states on free atoms' orbitals, made orthogonal by Löwdin's method, and our own script averages over energy, so counts and shares are approximate.", "A shell's centre is the mean energy of the middle 80% of its filled states, over all its element's atoms, and its marks are the means around their 10% and 90% points. Its count includes its share of the bonds, so a formally empty shell has one too.", "Energies are from the Fermi level, and states are counted down to −17 eV. A shell may have gaps between its marks, so its centre is a mean and needn't be a level. Weight in a distant band can pull a mark far out, and the centre too.", "Densities of states are of both spins, and are converged to about 5%, except beside narrow peaks and in dips. Those at the Fermi level are averaged over about 0.1 eV, so beside a steep edge they take in its tail.", "The empty d shell of Rb isn't projected on, though those of Ca, Sr and Ba are. So the other atoms' figures take in part of that weight, and can read up to about a fifth higher than they would beside one of those three.", "The rest of the states lies in shells that aren't named, such as most elements' outer s, or in no orbital, as between the atoms. Most metals' empty p shells aren't projected on, so their neighbours' counts and shares take in part of that weight.", "These states are calculated without spin–orbit coupling, which would split Hg 5d, Rb 4p and Sb 5p.", "The remaining notes are on the crystal's structure and ground state.", "The ground state's two gaps alone don't show whether spin–orbit coupling has inverted the bands."], "caution": "The crystal's structure or ground state is in some doubt; see the notes after the results.", "structure": {"cell": {"a": 4.839, "c": 10.67}, "sites": [["Rb", "2a", 0, 0, 0], ["Hg", "2c", "1/3", "2/3", 0.25], ["Sb", "2d", "1/3", "2/3", 0.75]], "relaxed_in": "r²SCAN+rVV10", "starting_structure": "a calculated one, made by putting other elements into a structure from the Materials Project or the Crystallography Open Database and relaxing it with the learned potential PET-OMat"}, "values": {"filled_shells": {"Rb 4p": {"electrons_per_atom": 6.0, "centre_eV": -11.87, "lower_mark_eV": -12.0, "upper_mark_eV": -11.8}, "Hg 5d": {"electrons_per_atom": 9.9, "centre_eV": -7.48, "lower_mark_eV": -8.0, "upper_mark_eV": -6.9}, "Sb 5s": {"electrons_per_atom": 1.8, "centre_eV": -8.96, "lower_mark_eV": -10.0, "upper_mark_eV": -4.7}, "Sb 5p": {"electrons_per_atom": 4.4, "centre_eV": -1.86, "lower_mark_eV": -5.7, "upper_mark_eV": -0.7}}, "states_at_the_fermi_level_per_eV_per_atom": 0.03, "mean_states_per_eV_per_atom_in_ranges_from_the_fermi_level": {"−1.5 to 0 eV": 0.55, "−0.3 to 0 eV": 0.11, "0 to 0.3 eV": 0.011, "0 to 1.5 eV": 0.12}, "shares_at_the_fermi_level_percent": {"Sb 5p": 82, "Hg 5d": 7, "the rest": 11}, "states_at_the_fermi_level_per_eV_per_atom_of_its_element": {"Hg 5d": 0.006, "Sb 5s": 0.0, "Sb 5p": 0.074}}, "ground_state": {"method": "r²SCAN+rVV10", "program": "our DFT code", "energy_above_hull_meV_per_atom": 0, "magnetic_order": "none"}, "notes_on_the_results": {"notes": ["Within 1.5 eV of the Fermi level the density of states, per eV and atom and averaged over about 0.1 eV, is highest (1.26) at −0.80 eV. It stays above half of that from −1.28 to −0.63 eV. Within 1.5 eV of the Fermi level it is lowest (0.011) at +0.15 eV.", "The remaining notes are on the crystal's structure and ground state.", "The ground state's bands, in r²SCAN+rVV10, touch or overlap only slightly, and that functional can close a real gap."]}, "run_times": {"this_property": ["Our DFT code, r²SCAN+rVV10 single point with density of states (6 atoms, 324 k-points, 1,536-point k-mesh for the density of states): 14 s on 16 vCPUs (Intel Xeon)."]}}